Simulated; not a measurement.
{"formula": "K3PaF8", "space_group": "I4/mmm", "property": "band gap under pressure", "method": {"name": "r²SCAN, from cells of slightly less and more volume with the shape and atoms relaxed, at 0 K", "program": "dft", "known_error": "In our tests of r²SCAN on nine mostly stiff crystals without moments, the gap's dE/d ln V was on average 1.0 eV from the measured one and its dE/dP 7 meV per GPa, though a soft crystal's error per GPa can be many times that."}, "notes": ["The slopes leave out spin–orbit coupling, which can change them.", "The remaining notes are on the crystal's structure and ground state.", "Few compounds of Pa have been made, so a missing competing phase is likelier than usual.", "Where empty 5f levels set the gap, that in r²SCAN can be far narrower than a hybrid functional's, and we haven't tested it against measurement.", "With spin–orbit coupling a gap in r²SCAN is usually too narrow, so it needn't be nearer the real one than the gap without."], "structure": {"cell": {"a": 5.924, "c": 11.754}, "sites": [["K", "2a", 0, 0, 0], ["K", "4d", 0, 0.5, 0.25], ["Pa", "2b", 0, 0, 0.5], ["F", "16m", 0.2157, 0.2157, 0.3911]], "relaxed_in": "r²SCAN", "starting_structure": "a calculated one from the Alexandria database"}, "values": {"gap_slope_with_pressure_meV_per_GPa": 43.7, "gap_slope_with_log_volume_eV": -1.62, "least_direct_gap_slope_with_log_volume_eV": -1.65, "hydrostatic_bulk_modulus_GPa": 37.2}, "ground_state": {"method": "r²SCAN", "program": "dft", "energy_above_hull_meV_per_atom": 0, "band_gap_eV": 5.06, "band_gap_with_spin_orbit_eV": 4.83, "magnetic_order": "none"}, "notes_on_the_results": {"notes": ["With 2% less and more volume (steps of 0.02 in ln V), and the shape and atoms relaxed, the pressure changes by +0.78 and −0.70 GPa, which is a bulk modulus of 37.2 GPa. Each 1% of volume changes a by 0.35% and c by 0.30%.", "The r²SCAN gap changes by +33 meV when squeezed and by −32 meV when stretched, so dE/d ln V is −1.62 eV and dE/dP is 43.7 meV per GPa.", "The least direct gap changes by +33 meV when squeezed and by −33 meV when stretched, so its dE/d ln V is −1.65 eV and its dE/dP is 44.5 meV per GPa."]}, "run_times": {"this_property": ["r²SCAN relaxation in a fixed cell, 5 runs (12 atoms, 200 k-points): from 5 s (1 step) to 16 s (3 steps) on 16 vCPUs (Intel Xeon), summing to 46 s.", "r²SCAN single point with band energies, 3 runs (12 atoms, 75 k-points, bands at 37 k-points): 12 to 19 s each on 4 vCPUs (Intel Xeon), summing to 49 s.", "Together these used 16 vCPU-minutes."]}}